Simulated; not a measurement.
{"formula": "BaCu9Si4", "space_group": "I4/mcm", "property": "relaxed structure and formation energy", "method": {"name": "r²SCAN", "program": "dft", "known_error": "On alloys and other crystals with few anions or none in our tests, it missed measured formation enthalpies by 0.05 eV per atom and volumes by 1.5% on average. Its competing phases and elements may have used one too. Put on one zero, their energies agreed within 0.13 meV per atom in nine of ten, but about one magnetic run in fifty ended in another state."}, "notes": ["A learned potential took the relaxation's first steps, and DFT finished it. No distortion of lower symmetry was looked for, except any that an order of spins or orbitals brings, so the crystal may be unstable against one.", "The hull is built from a list of measured and predicted phases of these elements, in the same method. Most of those were relaxed by a learned potential and then loosely by DFT, which in a few left the potential's cell as it was.", "In our tests the cohesive energies of 22 transition metals missed by 0.4 eV per atom on average, and a compound carries its elements' errors in proportion.", "The states at the Fermi level are averaged over about 0.1 eV.", "A label such as Cu1 counts that element's sites, in the structure's order.", "The formation energy is relative to bcc Ba, fcc Cu and diamond Si.", "Our list of phases has no other structure of this formula, so none was compared."], "structure": {"cell": {"a": 8.157, "c": 11.643}, "sites": [["Ba", "4a", 0, 0, 0.25], ["Cu", "4d", 0, 0.5, 0], ["Cu", "16k", 0.0641, 0.2056, 0], ["Cu", "16l", 0.1215, 0.6215, 0.3184], ["Si", "16l", 0.1754, 0.6754, 0.1146]], "relaxed_in": "r²SCAN", "before_relaxation": {"source": "a measured one from the Crystallography Open Database", "space_group": "I4/mcm", "cell": {"a": 8.198, "c": 11.735}, "sites": [["Ba", "4a", 0, 0, 0.25], ["Cu", "4d", 0, 0.5, 0], ["Cu", "16k", 0.0641, 0.2051, 0], ["Cu", "16l", 0.1221, 0.6221, 0.3184], ["Si", "16l", 0.1763, 0.6763, 0.1151]]}}, "values": {"formation_energy_eV_per_atom": -0.218, "energy_above_hull_meV_per_atom": 0, "cohesive_energy_eV_per_atom": 4.2, "band_gap_eV": 0.0, "states_at_fermi_level_per_eV_per_atom": 0.16, "unenhanced_sommerfeld_coefficient_mJ_per_K2_per_mol_of_atoms": 0.38, "density_g_per_cm3": 7.05, "volume_Å3_per_atom": 13.83, "magnetic_order": "none", "dimensions_of_bonding": 3, "is_polar": false, "nearest_neighbours_Å": {"Cu–Si": 2.42, "Cu–Cu": 2.46, "Ba–Cu": 3.34}, "neighbours": {"Ba": "16 Cu (8 at 3.34 and 8 at 3.40 Å) and 8 Si at 3.40 Å", "Cu1": "4 Si at 2.42 Å and 8 Cu (4 at 2.46 and 4 at 2.54 Å) [icosahedron]", "Cu2": "6 Cu at 2.46 to 2.66 Å, 4 Si (2 at 2.52 and 2 at 2.56 Å) and 2 Ba at 3.40 Å", "Cu3": "4 Si (1 at 2.45, 1 at 2.47 and 2 at 2.58 Å), 6 Cu (3 at 2.54, 2 at 2.58 and 1 at 2.80 Å) and 2 Ba at 3.34 Å", "Si": "9 Cu at 2.42 to 2.58 Å, 1 Si at 2.67 Å and 2 Ba at 3.40 Å"}, "lowest_mixture_of_other_formulas": [{"formula": "Cu4Si", "space_group": "P2_13", "share_of_atoms": 0.756, "formation_energy_eV_per_atom": -0.081, "structure_is_from": "our own calculations"}, {"formula": "Ba2CuSi3", "space_group": "Fddd", "share_of_atoms": 0.191, "formation_energy_eV_per_atom": -0.499, "structure_is_by_analogy": true}, {"formula": "Ba4Cu3Si20", "space_group": "Pm-3n", "share_of_atoms": 0.053, "formation_energy_eV_per_atom": -0.246, "structure_is_from": "the Materials Project"}], "energy_above_that_mixture_meV_per_atom": -49}, "measured": ["Measured at an unlisted temperature: a = 8.198 Å and c = 11.735 Å (Kranenberg and Mewis, Zeitschrift für anorganische und allgemeine Chemie 629, 1023, 2003; COD 1537043). The relaxed volume is 1.8% smaller. In the measured cell, the relaxed fractional coordinates put every atom within 0.02 Å of its measured place.", "Measured: volume 14.08 Å³/atom (diffraction)."], "notes_on_the_results": {"notes": ["The relaxed crystal is itself among the listed phases, one from the Materials Project, and the Materials Project or the COD lists a sample in its space group.", "No lower state came from starting with parallel spins."]}, "run_times": {"relaxation_and_ground_state": ["r²SCAN single point, 2 runs (28 atoms): 28 s (5×5×5 k-mesh, light settings) and 39 s (3×3×3 k-mesh, spin-polarised) on 4 vCPUs (AMD EPYC).", "r²SCAN single point, 3 runs (28 atoms): from 15 s (5×5×5 k-mesh, spin-polarised, light settings) to 23 s (6×6×6 k-mesh) on 16 vCPUs (AMD EPYC), summing to 54 s.", "r²SCAN relaxation (28 atoms, 5×5×5 k-mesh, 4 steps): 21 s on 16 vCPUs (AMD EPYC).", "r²SCAN single point with band energies (28 atoms, 5×5×5 k-mesh, bands at 59 k-points): 24 s on 16 vCPUs (AMD EPYC).", "Together these used 31 vCPU-minutes."]}}